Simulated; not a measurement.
{"formula": "BaSbO(BO3)", "space_group": "Pnma", "property": "Seebeck coefficient against doping and temperature", "of": {"carriers": "electrons"}, "method": {"name": "Boltzmann equation at a constant relaxation time, on r²SCAN's bands with spin–orbit coupling", "program": "The DFT code and BoltzTraP2 26.3.1", "known_error": "In our only tests with gaps over 1 eV in r²SCAN, on three oxides and TiCoSb, whose gaps reach 2.2 eV, it fell short of all 14 measured coefficients, typically by a third. Our checks add no k-points between the lines that a note describes, so a value can occasionally be off by several times what they show, above all where many bands cross near an edge, as in a supercell."}, "notes": ["Each mass is that of one parabolic band with as many electrons and the same conductivity or Seebeck coefficient.", "The values without an axis are for grains of all orientations side by side.", "While one sign of carrier conducts, the coefficient depends on how the relaxation time changes with energy, and not on its length. The second set of values has scattering in proportion to the density of states, which in doped crystals missed measurements by more, nearly always falling short, and sometimes had the wrong sign.", "Doping only moves the Fermi level in the static crystal's bands, which is crude at 10²¹ per cm³. Phonon drag and polarons are left out, and whether the crystal can be so doped or so heated isn't calculated.", "The remaining notes are on the crystal's structure and ground state.", "The gap in r²SCAN is typically 20 to 30% too narrow, by our tests."], "caution": "Some of these results are doubtful; see the notes after them.", "values": {"net_doping_per_cm3": [1e+18, 1e+19, 1e+20, 1e+21], "seebeck_coefficient_microvolt_per_K": {"300 K": [-548, -351, -167, -69], "600 K": [-652, -455, -264, -117], "900 K": [-717, -519, -324, -150]}, "seebeck_coefficient_with_scattering_by_density_of_states_microvolt_per_K": {"300 K": [-498, -302, -126, 11], "600 K": [-584, -387, -194, -34], "900 K": [-640, -442, -247, -77]}, "seebeck_coefficient_by_axis_microvolt_per_K": {"a": {"300 K": [-525, -328, -148, -78], "600 K": [-646, -449, -262, -128], "900 K": [-725, -527, -333, -166]}, "b": {"300 K": [-552, -355, -171, -87], "600 K": [-667, -469, -279, -135], "900 K": [-736, -538, -343, -166]}, "c": {"300 K": [-552, -355, -169, -47], "600 K": [-642, -444, -250, -91], "900 K": [-696, -498, -302, -123]}}, "conductivity_over_relaxation_time_1e18_per_ohm_m_s": {"300 K": [0.028, 0.28, 2.7, 22], "600 K": [0.025, 0.25, 2.4, 20], "900 K": [0.021, 0.21, 2.0, 17]}, "conductivity_over_relaxation_time_by_axis_1e18_per_ohm_m_s": {"a": {"300 K": [0.014, 0.14, 1.2, 9.2], "600 K": [0.011, 0.11, 1.0, 8.6], "900 K": [0.0092, 0.091, 0.89, 7.9]}, "b": {"300 K": [0.032, 0.32, 3.1, 28], "600 K": [0.03, 0.29, 2.9, 27], "900 K": [0.027, 0.27, 2.7, 25]}, "c": {"300 K": [0.039, 0.39, 3.8, 28], "600 K": [0.033, 0.33, 3.2, 23], "900 K": [0.026, 0.26, 2.5, 19]}}, "fermi_level_above_the_conduction_band_bottom_eV": {"300 K": [-0.1, -0.04, 0.04, 0.19], "600 K": [-0.26, -0.14, -0.01, 0.17], "900 K": [-0.45, -0.27, -0.09, 0.13]}, "conductivity_mass_in_electron_masses": {"300 K": [0.99, 0.99, 1.0, 1.3], "600 K": [1.1, 1.1, 1.2, 1.4], "900 K": [1.4, 1.4, 1.4, 1.6]}, "seebeck_mass_in_electron_masses": {"300 K": [1.5, 1.5, 1.5, 2.4], "600 K": [1.7, 1.7, 1.8, 2.2], "900 K": [1.9, 1.9, 1.9, 2.0]}, "highest_power_factor_over_relaxation_time_1e10_W_per_m_K2_s": {"300 K": 10, "600 K": 27, "900 K": 39}, "doping_at_that_power_factor_per_cm3": {"300 K": 1e+21, "600 K": 1e+21, "900 K": 9e+20}, "seebeck_coefficient_at_that_power_factor_microvolt_per_K": {"300 K": -69, "600 K": -118, "900 K": -158}, "with_a_coefficient_of_at_least_100_microvolt_per_K": {"highest_power_factor_over_relaxation_time_1e10_W_per_m_K2_s": {"300 K": 7.7}, "doping_at_that_power_factor_per_cm3": {"300 K": 1e+20}, "seebeck_coefficient_at_that_power_factor_microvolt_per_K": {"300 K": -140}}, "gap_of_these_bands_eV": 4.06}, "structure": {"cell": {"a": 8.662, "b": 5.076, "c": 9.824}, "sites": [["Ba", "4c", 0.0063, 0.25, 0.1883], ["Sb", "4c", 0.1964, 0.25, 0.5523], ["B", "4c", 0.298, 0.25, 0.9511], ["O", "4c", 0.3036, 0.25, 0.0908], ["O", "4c", 0.4132, 0.25, 0.5802], ["O", "8d", 0.2061, 0.5101, 0.3856]], "relaxed_in": "r²SCAN", "starting_structure": "a guess, made by putting other elements into another crystal's structure, and relaxing or resizing it with learned potentials"}, "ground_state": {"method": "r²SCAN", "program": "dft", "energy_above_hull_meV_per_atom": 0, "magnetic_order": "none"}, "notes_on_the_results": {"notes": ["The bands have a gap of 4.06 eV, against a gap of 4.08 eV without spin–orbit coupling.", "Within 0.3 eV of their bottom, the conduction bands have minima at a point near k = (0.31, 0, 0) (2 valleys) and at the zone-boundary point k = (0, 0.5, 0.5) (one valley, shared by 2 bands, 0.18 eV higher). Here k is in the reciprocal axes of the conventional cell. Valleys with a barrier of under 15 meV between them count as one. Where two bands cross, the interpolation can make the crossing look like a valley.", "The sums count the calculated bands' states within 1.2 eV of the band edges, with BoltzTraP2's limit on the Fermi function's argument (fd._FD_XMAX) set to 60. For the second set, our script finds the mean squared velocity at each energy in bins of 0.005 meV, on up to eight randomly shifted k-meshes.", "BoltzTraP2 interpolated the bands from 488 k-points that symmetry leaves distinct, and misses further points near the edges by about 1 meV. The crystal's lattice planes lie up to 9.8 Å apart, so each k-point near a band edge was put on a line of 12 across the zone, at right angles to those planes. As a check, the sums were repeated with lines of half as many, and with a Fourier series that is smoother from one line to the next, each time with other random shifts. That changes the given tables of Seebeck coefficients and conductivities by 3% or less, with a coefficient's size taken as at least 86 μV/K and at most 500.", "The highest power factor is sought among the dopings of 10¹⁷ to 10²¹ per cm³ that give the coefficient the carriers' own sign, and leave the Fermi level within 0.5 eV of the gap. At 300 K it is still rising at one of those limits. At 300 K its coefficient is under 100 μV/K in size, so the carriers' own conduction of heat would leave a poor thermoelectric."]}, "run_times": {"this_property": ["r²SCAN+SOC single point with band energies, 3 runs (28 atoms, 24 k-points): from 61 s (bands at 24 k-points) to 2.5 min (bands at 133 k-points) on 16 vCPUs (Intel Xeon), summing to 5.2 min.", "r²SCAN+SOC single point with band energies, 2 runs (28 atoms, 24 k-points): 1.9 min (bands at 131 k-points) and 2.0 min (bands at 132 k-points) on 16 vCPUs (Intel Xeon).", "BoltzTraP2, band interpolation and Boltzmann transport, 3 runs (28 atoms, 18 bands): from 37 s (488 irreducible k-points) to 39 s (344 irreducible k-points) on 4 vCPUs (AMD EPYC), summing to 1.9 min.", "BoltzTraP2, band interpolation and search for valleys (28 atoms, 18 bands, 231 irreducible k-points): 2 s on 4 vCPUs (AMD EPYC).", "Together these used 2.6 vCPU-hours."]}}